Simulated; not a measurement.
{"molecule": "Hf(MeCp)Me", "what": "How methyl(methylcyclopentadienyl)hafnium ionises, takes up an electron and breaks into ions, in the gas", "formula": "C7H10Hf", "ligands": {"MeCp": "methylcyclopentadienyl", "Me": "methyl"}, "about": "Each species is calculated as one molecule in vacuum, in its lowest form found. Molecules are chosen to fill series, and some have never been made.", "series": ["The ions of M(MeCp)Me, in the gas", "The ions of HfMeX, in the gas", "The ions of Hf(MeCp)X, in the gas", "The ions of Hf(MeCp)ₙMe, in the gas", "The ions of Hf(MeCp)₂₋ₙMeₙ, in the gas", "Ions by the loss of MeCp from M(MeCp)Me, in the gas", "Ions by the loss of X from HfMeX, in the gas", "Ions by the loss of MeCp from Hf(MeCp)X, in the gas", "Ions by the loss of Me from M(MeCp)Me, in the gas", "Ions by the loss of Me from HfMeX, in the gas", "Ions by the loss of X from Hf(MeCp)X, in the gas", "Ions by the loss of Me from Hf(MeCp)ₙMe, in the gas"], "method": {"program": "PySCF 2.15.1, with density fitting. Our own code converges most of its orbitals, by direct minimisation, moves the atoms, and does some of its sums in a faster order.", "structures": "Relaxed in ωB97X-D3(BJ) and def2-TZVP (def2-SVP on C and H past 12 atoms), with core potentials beyond Kr, and with diffuse s and p functions for an anion. Differences of its forces gave the harmonic vibrations. Hirshfeld's charges and spins rest on spherical, spin-restricted Hartree–Fock atoms in their ground configurations, with fractional fillings.", "search": "A neutral's shapes, conformers and spins were searched with the learned potential OrbMol-v2, and then with DFT. Each ion was relaxed in its likely spins, first in def2-SVP, from the neutral's structure, from forms that the potential proposed and, with up to 8 atoms, from stretched and bent ones. It's the lowest form that any start reached, even if its bonds changed. Other isomers weren't searched for, and may lie lower.", "energies": "Differences of single points on those structures, with all electrons and scalar relativity (X2C), in x2c-TZVPPall with diffuse s, p and d functions (on H, x2c-TZVPall with a diffuse s). Each electronic state is the lowest found in ωB97X-D3(BJ), and the other methods start from it. Open shells are unrestricted, and so is a singlet where that was found to lower it. The main method is ωB97M-V, whose VV10 term is added after convergence, and B2GP-PLYP is a double hybrid. Each species has the spin that is lowest in ωB97M-V, unless all three other functionals put another lower. PBE0, and r²SCAN more so, tend to spread a hole or an extra electron too widely, which makes such ions too stable. An anion counts only if it holds its electron, in ωB97M-V and at its own structure, since the energy of one that doesn't depends on the basis.", "CCSD(T)": "On BHandHLYP's determinant of the same state, in x2c-QZVPPall with diffuse s to f functions (on H, x2c-TZVPPall with diffuse s and p). The empty orbitals are cut to the natural ones with fillings over about 10⁻⁴, and MP2 adds the rest. The valence is correlated, with the outer core of groups 1 to 12 and the filled d shell of groups 13 and 14. It isn't extrapolated to a complete basis.", "shared_terms": "Every method's value includes the same spin–orbit shift, from two-component X2C with Boettger's screening, in a split-valence basis, with 30% exact and 70% non-collinear Slater exchange, whose spin part is scaled where a transition metal's spin would otherwise change. In tests that scaling itself lowered a state by up to 0.14 eV (2% of an ionisation energy), and which states had it isn't recorded. The shift can also miss much of a degenerate level's lowering, which matters most in small radicals of heavy metals. Adiabatic values and thresholds are for 0 K, with the same unscaled zero-point energies. Vertical ones have none. An affinity is positive where the anion lies below the neutral.", "neutrals_whose_search_was_refined_in_PBE0-D3(BJ)_in_dft": ["HfMe", "MeCp", "CH3"]}, "checks_against_measurements": ["On 24 measured vertical ionisation energies of transition metals' compounds (d⁰ and d¹⁰ halides and oxides, metallocenes and two carbonyls), ωB97M-V is off by a mean of 0.22 eV (2.3%), which passes the limit of 5% that was set beforehand, as do its trends. It had no case like this one, so this counts as unchecked.", "On 23 measured adiabatic ionisation energies of transition metals' compounds (small oxides, carbonyls, Cp compounds and three monofluorides), ωB97M-V is off by a mean of 0.22 eV (2.9%), which passes the limit of 5% that was set beforehand, as do its trends. It had no case like this one, so this counts as unchecked.", "On 36 measured adiabatic electron affinities of transition metals' compounds (mostly oxides and carbonyls, with only two halides), ωB97M-V is off by a mean of 0.20 eV (9.8%), which passes the limit of 12% that was set beforehand, as do its trends. It had no case like this one, so this counts as unchecked.", "On 14 measured vertical detachment energies (two thirds of them of metal halides' closed-shell anions), ωB97M-V is off by a mean of 0.13 eV (2.7%), but that is too few to judge. It gave no value for 1 more. Its mean signed error is -2.0%, and its largest is 0.22 eV. Its differences between related molecules are 17% off, and 5 of the 5 that are clearly not zero have the right sign. The other methods' mean errors are PBE0-D3(BJ) 11.1% on 14, r²SCAN-D4 15.0% on 14, B2GP-PLYP-D3(BJ) 5.4% on 14, CCSD(T) 1.2% on 14.", "On 16 measured thresholds of dissociative ionisation (of halomethanes, three hydrides and three carbonyls), ωB97M-V is off by a mean of 0.25 eV (2.1%), which passes the limit of 3% that was set beforehand, as do its trends. It had no case like this one, so this counts as unchecked.", "Vertical affinities and the other thresholds have no check of their own."], "check_of_the_search": "120 of these molecules, of up to 25 atoms, were drawn at random and calculated again from other starts, with twice the search. Of 63 main-group ones, 59 kept their ionisation energies and adiabatic affinity within 0.05 eV (about 0.5% of an ionisation energy), and in 1 a value changed by over 0.2 eV or only one search found the ion. Of 57 with a transition metal, 54 kept their ionisation energies and adiabatic affinity within 0.05 eV (about 0.5% of an ionisation energy), and in none a value changed by over 0.2 eV or only one search found the ion.", "check_in_a_second_code": "Psi4 1.11 repeated ωB97M-V's single points for 56 small molecules drawn at random, from its own first guess and with no search for the electronic state. Of 99 adiabatic ionisation energies and affinities, 88 agree within 0.02 eV (about 0.2% of an ionisation energy, or 1% of an affinity), and 9 differ by over 0.1 eV. In 8 of those Psi4's total energies are the higher, as they would be if it stopped in a higher state. The median difference is 0.3 meV. ", "doubts": ["Some of these results are doubtful; see the notes after them."], "ionisation": {"vertical_ionisation_energy": {"eV": {"ωB97M-V": 6.33, "PBE0-D3(BJ)": 6.25, "r²SCAN-D4": 6.38, "B2GP-PLYP-D3(BJ)": 6.19, "CCSD(T)": 6.3}, "agreement": "They agree on its sign, and span 0.19 eV (3% of ωB97M-V's).", "of_which_eV": {"spin–orbit": 0.08}}, "adiabatic_ionisation_energy": {"eV": {"ωB97M-V": 5.96, "PBE0-D3(BJ)": 5.78, "r²SCAN-D4": 5.78, "B2GP-PLYP-D3(BJ)": 5.84, "CCSD(T)": 5.97}, "agreement": "They agree on its sign, and span 0.19 eV (3% of ωB97M-V's).", "of_which_eV": {"zero-point": 0.05, "spin–orbit": 0.04}}, "the_ion's_relaxation_from_the_neutral's_structure_in_ωB97M-V_eV": -0.37, "the_orbital_that_is_emptied_in_ωB97M-V": {"percent_on": {"Hf 5d": 52, "Hf 6s": 42}, "rms_radius_Å": 1.8, "note": "One of the two states is a broken-symmetry singlet, which can make this orbital too local.", "without_that_electron_it_is_a": "doublet"}}, "attachment": {"vertical_electron_affinity": {"eV": {"ωB97M-V": 0.3, "PBE0-D3(BJ)": 0.35, "r²SCAN-D4": 0.41, "B2GP-PLYP-D3(BJ)": 0.37, "CCSD(T)": 0.51}, "agreement": "They agree on its sign, and span 0.21 eV (70% of ωB97M-V's).", "of_which_eV": {"spin–orbit": 0.0}}, "adiabatic_electron_affinity": {"eV": {"ωB97M-V": 0.35, "PBE0-D3(BJ)": 0.4, "r²SCAN-D4": 0.46, "B2GP-PLYP-D3(BJ)": 0.42, "CCSD(T)": 0.57}, "agreement": "They agree on its sign, and span 0.22 eV (63% of ωB97M-V's).", "of_which_eV": {"zero-point": 0.07, "spin–orbit": -0.03}}, "anion's_vertical_detachment_energy": {"eV": {"ωB97M-V": 0.36, "PBE0-D3(BJ)": 0.39, "r²SCAN-D4": 0.43, "B2GP-PLYP-D3(BJ)": 0.42, "CCSD(T)": 0.57}, "agreement": "They agree on its sign, and span 0.21 eV (58% of ωB97M-V's).", "of_which_eV": {"spin–orbit": -0.02}}, "the_ion's_relaxation_from_the_neutral's_structure_in_ωB97M-V_eV": -0.01, "the_extra_electron's_orbital_in_the_relaxed_anion_in_ωB97M-V": {"percent_on": {"Hf 5d": 76, "C 2p": 13, "Hf 6s": 7}, "rms_radius_Å": 1.9, "note": "One of the two states is a broken-symmetry singlet, which can make this orbital too local.", "without_that_electron_it_is_a": "singlet"}}, "breaking": {"a_threshold_is": "The least energy that an electron has to bring, for two parts at rest in their lowest forms. An ion can appear later than that, since no barrier or rate of breaking is calculated, and attachment happens only at the molecule's resonances, which aren't calculated either. A negative threshold means that the step gives out energy. To break a bond into neutrals or an ion pair, an electron usually has to excite the molecule first, which can take several eV more than the energy given. Only the breaks that are listed were calculated, and another, such as one within a ligand or the loss of H2 or HX, may need less.", "breaks": [{"parts": [{"species": "HfMe", "name": "methylhafnium", "spins": {"HfMe": "doublet", "HfMe⁺": "singlet", "HfMe⁻": "triplet"}, "in_ωB97M-V_eV": {"adiabatic ionisation energy": 6.37, "adiabatic electron affinity": -0.02}}, {"species": "MeCp", "name": "methylcyclopentadienyl radical", "spins": {"MeCp": "doublet", "MeCp⁺": "triplet", "MeCp⁻": "singlet"}, "in_ωB97M-V_eV": {"adiabatic ionisation energy": 8.0, "adiabatic electron affinity": 1.6}}], "thresholds": [{"bond dissociation energy at 0 K": "Hf(MeCp)Me → HfMe + MeCp", "eV": {"ωB97M-V": 4.3, "PBE0-D3(BJ)": 4.31, "r²SCAN-D4": 4.28, "B2GP-PLYP-D3(BJ)": 4.42, "CCSD(T)": 4.3}, "agreement": "They agree on its sign, and span 0.14 eV (3% of ωB97M-V's).", "of_which_eV": {"zero-point": -0.14, "spin–orbit": -0.09}}, {"dissociative ionisation": "e⁻ + Hf(MeCp)Me → HfMe⁺ + MeCp + 2 e⁻", "eV": {"ωB97M-V": 10.68, "PBE0-D3(BJ)": 10.65, "r²SCAN-D4": 10.59, "B2GP-PLYP-D3(BJ)": 10.79, "CCSD(T)": 10.77}, "agreement": "They agree on its sign, and span 0.20 eV (2% of ωB97M-V's).", "of_which_eV": {"zero-point": -0.12, "spin–orbit": 0.01}, "dissociation_energy_of_Hf(MeCp)Me⁺_into_these_in_ωB97M-V_eV": 4.71}, {"dissociative ionisation": "e⁻ + Hf(MeCp)Me → HfMe + MeCp⁺ + 2 e⁻", "eV": {"ωB97M-V": 12.3, "PBE0-D3(BJ)": 12.22, "r²SCAN-D4": 12.13, "B2GP-PLYP-D3(BJ)": 12.3, "CCSD(T)": 12.38}, "agreement": "They agree on its sign, and span 0.25 eV (2% of ωB97M-V's).", "of_which_eV": {"zero-point": -0.11, "spin–orbit": -0.09}, "dissociation_energy_of_Hf(MeCp)Me⁺_into_these_in_ωB97M-V_eV": 6.34}, {"dissociative attachment": "e⁻ + Hf(MeCp)Me → HfMe⁻ + MeCp", "eV": {"ωB97M-V": 4.33, "PBE0-D3(BJ)": 4.1, "r²SCAN-D4": 3.99, "B2GP-PLYP-D3(BJ)": 4.39, "CCSD(T)": 4.18}, "agreement": "They agree on its sign, and span 0.40 eV (9% of ωB97M-V's).", "of_which_eV": {"zero-point": -0.16, "spin–orbit": -0.03}, "dissociation_energy_of_Hf(MeCp)Me⁻_into_these_in_ωB97M-V_eV": 4.67}, {"dissociative attachment": "e⁻ + Hf(MeCp)Me → HfMe + MeCp⁻", "eV": {"ωB97M-V": 2.7, "PBE0-D3(BJ)": 2.77, "r²SCAN-D4": 2.78, "B2GP-PLYP-D3(BJ)": 2.77, "CCSD(T)": 2.64}, "agreement": "They agree on its sign, and span 0.14 eV (5% of ωB97M-V's).", "of_which_eV": {"zero-point": -0.16, "spin–orbit": -0.09}, "dissociation_energy_of_Hf(MeCp)Me⁻_into_these_in_ωB97M-V_eV": 3.05}, {"ion pair": "e⁻ + Hf(MeCp)Me → HfMe⁺ + MeCp⁻ + e⁻", "eV": {"ωB97M-V": 9.07, "PBE0-D3(BJ)": 9.11, "r²SCAN-D4": 9.08, "B2GP-PLYP-D3(BJ)": 9.14, "CCSD(T)": 9.11}, "agreement": "They agree on its sign, and span 0.07 eV (1% of ωB97M-V's).", "of_which_eV": {"zero-point": -0.14, "spin–orbit": 0.01}}]}, {"parts": [{"species": "Hf(MeCp)", "name": "(methylcyclopentadienyl)hafnium", "spins": {"Hf(MeCp)": "doublet", "Hf(MeCp)⁺": "singlet", "Hf(MeCp)⁻": "triplet"}, "in_ωB97M-V_eV": {"adiabatic ionisation energy": 5.87, "adiabatic electron affinity": 0.2}}, {"species": "CH3", "name": "methyl radical", "spins": {"CH3": "doublet", "CH3⁺": "singlet", "CH3⁻": "singlet"}, "in_ωB97M-V_eV": {"adiabatic ionisation energy": 9.74, "adiabatic electron affinity": 0.05}}], "thresholds": [{"bond dissociation energy at 0 K": "Hf(MeCp)Me → Hf(MeCp) + CH3", "eV": {"ωB97M-V": 3.13, "PBE0-D3(BJ)": 3.06, "r²SCAN-D4": 2.98, "B2GP-PLYP-D3(BJ)": 3.08, "CCSD(T)": 2.93}, "agreement": "They agree on its sign, and span 0.20 eV (6% of ωB97M-V's).", "of_which_eV": {"zero-point": -0.1, "spin–orbit": -0.05}}, {"dissociative ionisation": "e⁻ + Hf(MeCp)Me → Hf(MeCp)⁺ + CH3 + 2 e⁻", "eV": {"ωB97M-V": 9.0, "PBE0-D3(BJ)": 8.85, "r²SCAN-D4": 8.77, "B2GP-PLYP-D3(BJ)": 8.91, "CCSD(T)": 9.0}, "agreement": "They agree on its sign, and span 0.23 eV (3% of ωB97M-V's).", "of_which_eV": {"zero-point": -0.08, "spin–orbit": 0.01}, "dissociation_energy_of_Hf(MeCp)Me⁺_into_these_in_ωB97M-V_eV": 3.04}, {"dissociative ionisation": "e⁻ + Hf(MeCp)Me → Hf(MeCp) + CH3⁺ + 2 e⁻", "eV": {"ωB97M-V": 12.87, "PBE0-D3(BJ)": 13.05, "r²SCAN-D4": 13.13, "B2GP-PLYP-D3(BJ)": 12.86, "CCSD(T)": 12.74}, "agreement": "They agree on its sign, and span 0.39 eV (3% of ωB97M-V's).", "of_which_eV": {"zero-point": -0.06, "spin–orbit": -0.05}, "dissociation_energy_of_Hf(MeCp)Me⁺_into_these_in_ωB97M-V_eV": 6.9}, {"dissociative attachment": "e⁻ + Hf(MeCp)Me → Hf(MeCp)⁻ + CH3", "eV": {"ωB97M-V": 2.93, "PBE0-D3(BJ)": 2.59, "r²SCAN-D4": 2.47, "B2GP-PLYP-D3(BJ)": 2.81, "CCSD(T)": 2.56}, "agreement": "They agree on its sign, and span 0.46 eV (16% of ωB97M-V's).", "of_which_eV": {"zero-point": -0.16, "spin–orbit": 0.01}, "dissociation_energy_of_Hf(MeCp)Me⁻_into_these_in_ωB97M-V_eV": 3.27}, {"dissociative attachment": "e⁻ + Hf(MeCp)Me → Hf(MeCp) + CH3⁻", "eV": {"ωB97M-V": 3.08, "PBE0-D3(BJ)": 3.13, "r²SCAN-D4": 3.11, "B2GP-PLYP-D3(BJ)": 3.13, "CCSD(T)": 2.88}, "agreement": "They agree on its sign, and span 0.25 eV (8% of ωB97M-V's).", "of_which_eV": {"zero-point": -0.13, "spin–orbit": -0.05}, "dissociation_energy_of_Hf(MeCp)Me⁻_into_these_in_ωB97M-V_eV": 3.43}, {"ion pair": "e⁻ + Hf(MeCp)Me → Hf(MeCp)⁺ + CH3⁻ + e⁻", "eV": {"ωB97M-V": 8.95, "PBE0-D3(BJ)": 8.92, "r²SCAN-D4": 8.9, "B2GP-PLYP-D3(BJ)": 8.96, "CCSD(T)": 8.95}, "agreement": "They agree on its sign, and span 0.06 eV (1% of ωB97M-V's).", "of_which_eV": {"zero-point": -0.11, "spin–orbit": 0.01}}]}], "notes": ["In ωB97M-V the lowest dissociative ionisation here is e⁻ + Hf(MeCp)Me → Hf(MeCp)⁺ + CH3 + 2 e⁻, at 9.00 eV. It's the lowest in the other methods too.", "In ωB97M-V the lowest dissociative attachment here is e⁻ + Hf(MeCp)Me → HfMe + MeCp⁻, at 2.70 eV. Another is lower in PBE0-D3(BJ), r²SCAN-D4 and CCSD(T)."]}, "structures": [{"species": "Hf(MeCp)Me", "spin": "singlet", "⟨S²⟩_in_ωB97M-V": 0.4, "spins_relaxed": ["singlet", "triplet"], "electronic_energies_of_other_low_spins_over_this_one_eV": {"triplet": {"ωB97M-V": 0.27, "PBE0-D3(BJ)": 0.05, "r²SCAN-D4": -0.01, "B2GP-PLYP-D3(BJ)": 0.14}}, "starts_relaxed": {"by the learned potential": 50, "by DFT": 4}, "in_ωB97X-D3(BJ)": {"parts": [{"part": "Hf", "count": 1, "Hirshfeld_charge_e": 0.37, "Hirshfeld_spin": 0.0}, {"part": "MeCp", "count": 1, "distances_Å": {"Hf–C": [2.507, 2.509, 2.52, 2.525, 2.55]}, "Hirshfeld_charge_e": -0.1, "Hirshfeld_spin": 0.0}, {"part": "Me", "count": 1, "distances_Å": {"Hf–C": 2.227}, "Hirshfeld_charge_e": -0.27, "Hirshfeld_spin": 0.0}], "angles_degrees": {"C–Hf–MeCp": [179]}, "zero_point_energy_eV": 3.951, "atoms_Å": "Hf 0.000 0.000 0.000; C -1.748 -0.892 1.589; C -1.438 0.408 2.066; C -0.825 0.746 3.396; C -1.852 1.331 1.072; C -2.432 0.607 -0.004; C -2.367 -0.771 0.316; H -1.559 -1.823 2.126; H -0.236 1.674 3.342; H -0.164 -0.060 3.749; H -1.611 0.892 4.156; H -1.759 2.416 1.140; H -2.864 1.038 -0.908; H -2.738 -1.592 -0.297; C 1.963 -0.132 -1.044; H 1.861 -0.467 -2.094; H 2.646 -0.847 -0.544; H 2.486 0.844 -1.068"}}, {"species": "Hf(MeCp)Me⁺", "spin": "doublet", "⟨S²⟩_in_ωB97M-V": 0.75, "starts_relaxed": {"by the learned potential": 18, "by DFT": 3}, "in_ωB97X-D3(BJ)": {"parts": [{"part": "Hf", "count": 1, "Hirshfeld_charge_e": 0.85, "Hirshfeld_spin": 0.87}, {"part": "MeCp", "count": 1, "distances_Å": {"Hf–C": [2.392, 2.396, 2.433, 2.445, 2.446]}, "Hirshfeld_charge_e": 0.25, "Hirshfeld_spin": 0.12}, {"part": "Me", "count": 1, "distances_Å": {"Hf–C": 2.161}, "Hirshfeld_charge_e": -0.1, "Hirshfeld_spin": 0.02}], "angles_degrees": {"C–Hf–MeCp": [113]}, "zero_point_energy_eV": 3.996, "atoms_Å": "Hf 0.000 0.000 0.000; C -2.039 0.589 -1.215; C -2.436 -0.188 -0.090; C -3.311 0.267 1.041; C -1.868 -1.480 -0.252; C -1.129 -1.508 -1.475; C -1.254 -0.226 -2.073; H -2.318 1.631 -1.390; H -3.175 1.336 1.256; H -3.117 -0.310 1.956; H -4.367 0.113 0.767; H -1.985 -2.312 0.443; H -0.609 -2.370 -1.893; H -0.806 0.084 -3.020; C 0.164 -0.894 1.961; H -0.661 -0.715 2.669; H 0.361 -1.980 1.931; H 1.073 -0.410 2.385"}}, {"species": "Hf(MeCp)Me⁻", "spin": "doublet", "⟨S²⟩_in_ωB97M-V": 0.76, "spins_relaxed": ["doublet", "quartet"], "electronic_energies_of_other_low_spins_over_this_one_eV": {"quartet": {"ωB97M-V": 0.62, "PBE0-D3(BJ)": 0.3, "r²SCAN-D4": 0.26, "B2GP-PLYP-D3(BJ)": 0.54}}, "starts_relaxed": {"by the learned potential": 36, "by DFT": 6}, "in_ωB97X-D3(BJ)": {"parts": [{"part": "Hf", "count": 1, "Hirshfeld_charge_e": 0.02, "Hirshfeld_spin": 0.77}, {"part": "MeCp", "count": 1, "distances_Å": {"Hf–C": [2.468, 2.47, 2.551, 2.556, 2.621]}, "Hirshfeld_charge_e": -0.58, "Hirshfeld_spin": 0.23}, {"part": "Me", "count": 1, "distances_Å": {"Hf–C": 2.262}, "Hirshfeld_charge_e": -0.44, "Hirshfeld_spin": 0.0}], "angles_degrees": {"C–Hf–MeCp": [173]}, "zero_point_energy_eV": 3.884, "atoms_Å": "Hf 0.000 0.000 0.000; C -1.464 0.906 1.883; C -1.833 1.705 0.776; C -1.655 3.194 0.662; C -2.400 0.857 -0.202; C -2.405 -0.480 0.300; C -1.820 -0.450 1.605; H -0.995 1.275 2.796; H -1.524 3.494 -0.389; H -0.763 3.526 1.216; H -2.532 3.732 1.067; H -2.772 1.182 -1.175; H -2.834 -1.350 -0.196; H -1.722 -1.292 2.290; C 1.945 -0.796 -0.834; H 2.036 -1.900 -0.876; H 2.785 -0.406 -0.218; H 2.080 -0.401 -1.864"}}], "notes_on_the_results": {"doubts": ["ωB97M-V is 0.37 eV from CCSD(T) for e⁻ + Hf(MeCp)Me → Hf(MeCp)⁻ + CH3, so the main value is unsure.", "In ωB97M-V, Hf(MeCp)Me is a mixture of spins (⟨S²⟩ is 0.40, against 0.00 for a pure singlet), and no energy is corrected for that.", "In the reference determinant of B2GP-PLYP-D3(BJ), Hf(MeCp)Me⁻ is a mixture of spins (⟨S²⟩ is 0.97, against 0.75 for a pure doublet), which makes B2GP-PLYP-D3(BJ) less sure.", "In ωB97M-V, HfMe⁺ is a mixture of spins (⟨S²⟩ is 0.33, against 0.00 for a pure singlet), and no energy is corrected for that.", "The methods disagree on the spin of MeCp⁺: the singlet is lower in ωB97M-V, by up to 0.04 eV. The relaxed MeCp⁺ is taken as the triplet in every method.", "In the reference determinant of CCSD(T), Hf(MeCp) is a mixture of spins (⟨S²⟩ is 0.96, against 0.75 for a pure doublet), which makes CCSD(T) and B2GP-PLYP-D3(BJ) less sure.", "The methods disagree on the spin of Hf(MeCp)⁺: the triplet is lower in PBE0-D3(BJ) and r²SCAN-D4, by up to 0.07 eV. The relaxed Hf(MeCp)⁺ is taken as the singlet in every method.", "In ωB97M-V, Hf(MeCp)⁺ is a mixture of spins (⟨S²⟩ is 0.60, against 0.00 for a pure singlet), and no energy is corrected for that.", "The singlet of Hf(MeCp)⁻ lies too close to its triplet to be sure of its spin.", "In the reference determinant of CCSD(T), Hf(MeCp)⁻ is a mixture of spins (⟨S²⟩ is 2.21, against 2.00 for a pure triplet), which makes CCSD(T) and B2GP-PLYP-D3(BJ) less sure.", "In the reference determinant of B2GP-PLYP-D3(BJ), Hf(MeCp)Me⁻ at the neutral's structure is a mixture of spins (⟨S²⟩ is 0.98, against 0.75 for a pure doublet), which makes B2GP-PLYP-D3(BJ) less sure.", "In ωB97M-V, Hf(MeCp)Me at the anion's structure is a mixture of spins (⟨S²⟩ is 0.47, against 0.00 for a pure singlet), and no energy is corrected for that."]}, "run_times": ["search over shapes, conformers and spins, with the learned potential OrbMol-v2, 2 runs (14 to 18 atoms): 35 to 81 s each on 4 vCPUs (AMD EPYC, Intel Xeon).", "ωB97X-D3(BJ) relaxations of a neutral species, with its vibrations, and its single points in four functionals and with spin–orbit coupling, and its ions at that structure, its Hartree–Fock orbitals and its dipole in small fields, in PySCF, 2 runs (14 to 18 atoms): 1,858 to 3,175 s each on 8 vCPUs (AMD EPYC, Intel Xeon).", "CCSD(T) in a quadruple-zeta basis, in PySCF, 6 runs (18 atoms): 5,373 to 14,938 s each on 32 vCPUs (AMD EPYC, Intel Xeon).", "search over the ions' shapes, conformers and spins, with the learned potential OrbMol-v2, 5 runs (4 to 18 atoms): 20 to 146 s each on 4 vCPUs (AMD EPYC).", "ωB97X-D3(BJ) relaxations of a cation, with its vibrations, and its single points in four functionals and with spin–orbit coupling, in PySCF, 2 runs (14 to 18 atoms): 978 to 1,295 s each on 8 vCPUs (AMD EPYC).", "ωB97X-D3(BJ) relaxations of an anion, with its vibrations, and its single points in four functionals and with spin–orbit coupling, in PySCF, 2 runs (14 to 18 atoms): 1,676 to 4,872 s each on 8 vCPUs (AMD EPYC).", "ωB97X-D3(BJ) relaxations of a neutral species, with its vibrations, and its single points in four functionals and with spin–orbit coupling, and its ions at that structure, its Hartree–Fock orbitals and its dipole in small fields, in PySCF, 3 runs (4 to 13 atoms): 35 to 669 s each on 4 vCPUs (AMD EPYC).", "CCSD(T) in a quadruple-zeta basis, in PySCF, 6 runs (4 to 5 atoms): 9 to 417 s each on 4 vCPUs (AMD EPYC).", "ωB97X-D3(BJ) relaxations of a cation, with its vibrations, and its single points in four functionals and with spin–orbit coupling, in PySCF, 3 runs (4 to 13 atoms): 17 to 481 s each on 4 vCPUs (AMD EPYC).", "ωB97X-D3(BJ) relaxations of an anion, with its vibrations, and its single points in four functionals and with spin–orbit coupling, in PySCF, 3 runs (4 to 13 atoms): 29 to 650 s each on 4 vCPUs (AMD EPYC).", "CCSD(T) in a quadruple-zeta basis, in PySCF, 6 runs (13 atoms): 183 to 767 s each on 8 vCPUs (AMD EPYC).", "CCSD(T) in a quadruple-zeta basis, in PySCF, 6 runs (14 atoms): 3,381 to 6,761 s each on 16 vCPUs (AMD EPYC, Intel Xeon).", "a repeat of two charges' ωB97M-V single points, for the orbital between them, in PySCF, 3 runs (18 atoms): 256 to 261 s each on 8 vCPUs (AMD EPYC, Intel Xeon)."]}